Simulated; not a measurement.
{"formula": "CaHfS3", "space_group": "Pnma", "property": "point defect", "of": {"defect": "Hf on Ca's site"}, "method": {"name": "HSE06 supercell at one k-point, with the atoms held where r²SCAN left them after a search in PBEsol, and corrected for its size", "program": "VASP 6.6.1, with our DFT code for the band gap and the permittivities, and pydefect 0.10.1 for the correction", "known_error": "This sort of defect wasn't checked systematically, but donors' levels deeper than 0.1 eV were 0.3 eV from measured ones on average, and anion vacancies' 0.5 eV."}, "notes": ["Charges from +2 to −2 were calculated, in a supercell of 60 atoms whose images lie 9.6 Å apart. There, at one mean-value k-point, away from Γ, VASP relaxed 20 defect structures with PBEsol, and then, with r²SCAN, the best at each charge that the defect held. A relaxation stops, often at its first step in the second functional, once it is predicted to gain under 4 meV more in the first or 8 meV in the second, and that gain is counted. One that runs out of steps may have up to 50 meV left. The size correction (after Kumagai and Oba) uses a static permittivity of 32 to 34 by axis.", "Where Hf has a partly filled d or f shell, its levels are less sure, since its structures and spins come from semilocal functionals, and a hybrid too can misplace such a shell.", "Only the nearest neighbours are listed, so longer bonds may be left out.", "The remaining notes are on the crystal's structure and ground state.", "The gap in r²SCAN is typically 20 to 30% too narrow, by our tests."], "caution": "Some of these results are doubtful; see the notes after them.", "values": {"host_band_gap_eV": 2.34, "stable_charges": [2, 1, 0], "transition_levels": [{"charges": "+2/+1", "above_valence_band_eV": 2.26, "below_conduction_band_eV": 0.08}, {"charges": "+1/0", "above_valence_band_eV": 2.32, "below_conduction_band_eV": 0.02}]}, "structure": {"cell": {"a": 6.999, "b": 9.562, "c": 6.533}, "sites": [["Ca", "4c", 0.0908, 0.25, 0.4681], ["Hf", "4a", 0, 0, 0], ["S", "4c", 0.4672, 0.25, 0.622], ["S", "8d", 0.1911, 0.5616, 0.6841]], "relaxed_in": "r²SCAN", "starting_structure": "a calculated one from the Materials Project"}, "ground_state": {"method": "r²SCAN", "program": "our DFT code", "energy_above_hull_meV_per_atom": 30, "magnetic_order": "none"}, "notes_on_the_results": {"notes": ["VASP then ran HSE06 on four of the defect's structures and on the perfect cell, with the atoms held. Those are the states that were stable in r²SCAN or might become so, with any other spin that lay lowest in PBEsol but that neither of the two could hold, and the hybrid hasn't tested any other charge. The valence-band top is the perfect cell's highest level, moved by r²SCAN's step from its k-point to the true top, and the gap of 2.3 eV is HSE06's by our DFT code. These values leave out spin–orbit coupling, which narrows the ground state's gap by 0.06 eV.", "As the Fermi level rises through the gap, the defect's charge goes from +2 to +1, then 0. (+2/+1) lies 2.26 eV above the valence-band top and 0.08 eV below the conduction-band bottom. (+1/0) lies 2.32 eV above the valence-band top and 0.02 eV below the conduction-band bottom. No negative state was found to be stable in the gap (though the crossing (0/−1) lies only 0.23 eV inside the conduction band).", "Counting from the valence-band top, the study from r²SCAN's energies, in the same gap, has (+2/+1) at 2.21 eV; (+1/0) at 2.30 eV.", "At a charge of +2, it has 8 S at 2.59 to 3.36 Å, where Ca had 8 S at 2.81 to 3.37 Å. At a charge of +1, with one unpaired electron and 43% of the atoms' spin on one Hf, it has 8 S at 2.62 to 3.42 Å, where Ca had 8 S at 2.81 to 3.37 Å. At a charge of 0, it has 5 S at 2.43 to 2.59 Å, where Ca had 8 S at 2.81 to 3.37 Å (of which 3 S are now 3.73 to 4.18 Å away), and lies 1.1 Å off the site.", "The charge +1 is stable by only 0.03 eV, which is within this method's error, so it may not be stable at all."]}, "run_times": {"this_property": ["Our DFT code, r²SCAN single point (20 atoms, 24 k-points): 15 s on 4 vCPUs (AMD EPYC).", "Our DFT code, HSE06 single point with band energies (20 atoms, 24 k-points, bands at 4 k-points): 3.3 min on 16 vCPUs (AMD EPYC).", "Our DFT code, r²SCAN single point with band energies (20 atoms, 54 k-points, bands at 4 k-points): 21 s on 4 vCPUs (AMD EPYC).", "Our DFT code, r²SCAN DFPT Γ-point phonons, permittivity and Born charges with their ground state (20 atoms, 36 k-points, further k-points of its own for the field's response): 2.5 min on 16 vCPUs (AMD EPYC).", "pydefect, finite-size charge corrections, 22 runs: 2 to 4 s each on 4 vCPUs (AMD EPYC), summing to 55 s.", "Its runs, timed or not, include those on the perfect crystal, and the semilocal search for the defect's structures."]}}